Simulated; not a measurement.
{"formula": "MnSO4", "space_group": "Cmcm", "property": "relaxed structure and ground state", "method": {"name": "vdW-DF3-opt2", "program": "VASP 6.6.1", "in_general": "The crystal is relaxed with density functional theory in VASP, a plane-wave PAW code, using vdW-DF3-opt2, a nonlocal van der Waals functional, with spin. DFT starts from a learned potential's guess (PET-MAD or PET-OMat) where that lies near the starting structure, and from the starting structure too where the guess goes far. A few collinear magnetic orders are tried wherever a moment survives, and the relaxation keeps the starting symmetry unless such an order lowers it. All this is at 0 K, for perfectly ordered crystals, without zero-point energy, spin–orbit coupling or a Hubbard U. VASP gives the energies, forces and stresses, and our own optimiser moves the atoms and the cell, with the stress corrected for the finite cutoff.", "caveats": ["This functional's exchange is a GGA's, which makes a magnetic insulator's gap far too narrow, or closes it. In our test rev-vdW-DF2 gave NiCl₂ 1.0 eV, where HSE06 gave 4.2."]}, "notes": ["This functional's exchange is a GGA's, which makes a magnetic insulator's gap far too narrow, or closes it. In our test rev-vdW-DF2 gave NiCl₂ 1.0 eV, where HSE06 gave 4.2."], "structure": {"cell": {"a": 5.316, "b": 8.033, "c": 6.727}, "sites": [["Mn", "4a", 0, 0, 0], ["S", "4c", 0, 0.3544, 0.25], ["O", "8f", 0, 0.254, 0.0665], ["O", "8g", 0.2311, 0.4647, 0.25]], "relaxed_in": "vdW-DF3-opt2", "starting_structure": "a measured one from the Crystallography Open Database", "before_relaxation": {"space_group": "Cmcm", "cell": {"a": 5.267, "b": 8.046, "c": 6.848}, "sites": [["Mn", "4a", 0, 0, 0], ["S", "4c", 0, 0.35, 0.25], ["O", "8f", 0, 0.25, 0.058], ["O", "8g", 0.25, 0.469, 0.25]]}}, "values": {"volume_Å3_per_atom": 11.97, "density_g_per_cm3": 3.49, "formation_energy_eV_per_atom": -1.514, "band_gap_eV": 2.2, "least_direct_gap_eV": 2.28, "magnetic_order": "antiferromagnetic", "net_spin_moment_μB_per_formula_unit": 0.0, "largest_atomic_spin_moment_μB": 4.1}, "measured": ["Measured at an unlisted temperature: a = 5.267 Å, b = 8.046 Å and c = 6.848 Å (Neues Jahrbuch für Mineralogie. Monatshefte, page 210, 1958; COD 1538523). The relaxed volume is 1.0% smaller. In the measured cell, the relaxed fractional coordinates put every atom within 0.11 Å of its measured place. One S atom's 4 nearest O in the measured crystal lie at a mean of 1.58 Å, and in the relaxed one the same atoms lie at a mean of 1.49 Å. Either the calculation or the measurement may be at fault, since published coordinates are often much less sure than the cell."], "notes_on_the_results": {"notes": ["Relaxed MnSO₄: space group Cmcm, 12 atoms in the primitive cell, 11.97 Å³ per atom, 3.49 g/cm³", "Neighbours: Mn has 6 O (2 at 2.09 and 4 at 2.23 Å) [MnO₆ octahedron, angles 80 to 100°]. S has 4 O (2 at 1.47 and 2 at 1.51 Å). O1 has 1 S at 1.47 Å and 1 Mn at 2.09 Å (S–O–Mn 135°). O2 has 1 S at 1.51 Å and 2 Mn at 2.23 Å. The shortest Mn–Mn distance is 3.36 Å.", "Formation energy: −1.514 eV per atom, from antiferromagnetic fcc Mn (space group Fm-3m, not its usual form), orthorhombic S₈ (space group Fddd) and O₂ molecules.", "Magnetism: antiferromagnetic, with no net moment. Spins are opposed in all of the Mn–Mn pairs at 3.36 Å and in none at 4.82 Å. The spins form alternating (001) layers, 3.4 Å apart. The moments within atomic spheres, whose radii are about 0.4 of each atom's shortest bond and so grow with it, are Mn ±4.10 μB.", "This is the lowest state found from nine collinear starts. On the structure relaxed from parallel spins, rougher runs with fewer k-points give the states these energies in meV per Mn, by the share of Mn–Mn pairs that are opposed: this order (all at 3.38 Å and none at 4.81 Å), −23; all at 3.38 Å and half at 4.81 Å, −21; half at 3.38 Å and half at 4.81 Å, −16.6; none at 3.38 Å and all at 4.81 Å, −14.1; parallel, 0. With each relaxed and with the full k-points, this state lies 23 meV per Mn below parallel spins. In the rougher runs, another order has nearly this one's energy, and a gap in vdW-DF3-opt2 that is about 0.4 eV narrower. The list leaves out further states, from −13.1 up.", "Band gap (vdW-DF3-opt2): 2.20 eV, indirect, from the zone-boundary point k = (0.5, 0.5, 0.5) to the zone-boundary point k = (0, 1, 0.5). The least direct gap is 2.28 eV, at the zone-boundary point k = (0, 1, 0.5). Here k is in the reciprocal axes of the conventional cell."]}, "run_times": {"this_calculation": ["VASP, vdW-DF3-opt2 single point, 5 runs (12 atoms, spin-polarised): from 40 s (32 k-points, light settings) to 3.4 min (144 k-points) on 16 vCPUs (AMD EPYC), summing to 8.7 min.", "VASP, vdW-DF3-opt2 single point, 7 runs (24 atoms, 16 k-points, spin-polarised, light settings): 53 s to 1.7 min each on 32 vCPUs (AMD EPYC), summing to 9.0 min.", "The learned potential PET-OMat, finite-difference Hessian to precondition DFT's relaxation, 2 runs (12 atoms): 10 to 11 s each on 4 vCPUs (AMD EPYC).", "VASP, vdW-DF3-opt2 relaxation, 2 runs (12 atoms, spin-polarised): 6.2 min (45 k-points, 4 steps) and 6.8 min (144 k-points, 3 steps) on 16 vCPUs.", "VASP, vdW-DF3-opt2 single point with band energies (12 atoms, 144 k-points, bands at 205 k-points, spin-polarised): 7.1 min on 16 vCPUs (AMD EPYC).", "Together these used 13 vCPU-hours."]}}